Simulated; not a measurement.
{"formula": "Ag2AsPS4", "space_group": "P1", "property": "refractive index and optical absorption", "method": {"name": "r²SCAN+rVV10 by independent particles, moved to HSE06's gap, without excitons, local fields, phonons or spin–orbit coupling", "program": "dft", "known_error": "In our tests on 54 crystals with direct gaps over 1.2 eV, it missed the refractive index measured below the gap by 3% on average, while Abbe numbers were about a quarter too high, and absorption near the edge was often only half the measured."}, "notes": ["The onsets share the error of HSE06's gap. In our tests on 80 compounds of Cu or Ag, HSE06 missed the measured gap by 0.35 eV on average, and was usually too narrow.", "Coordinates of k are in the reciprocal axes of the conventional cell.", "The remaining notes are on the crystal's structure and ground state.", "r²SCAN+rVV10 puts Cu's and Ag's filled d levels too high, so such a compound's gap is typically 0.6 to 1.1 eV too narrow, and can close."], "caution": "The crystal's structure or ground state is in some doubt; see the notes after the results.", "values": {"refractive_index_at_long_wavelengths": 2.61, "electronic_permittivity": 6.82, "refractive_index_at_589_nm": 2.83, "refractive_index_at_589_nm_by_polarisation": {"at 49° from a": 2.63, "at 23° from c": 2.87, "at 46° from a": 2.98}, "birefringence_at_long_wavelengths": 0.258, "birefringence_at_589_nm": 0.343, "abbe_number": 8.5, "onset_of_direct_absorption_at_1_per_μm_eV": 2.93, "onset_above_band_gap_eV": 0.18, "onset_of_direct_absorption_at_10_per_μm_eV": 3.08, "direct_absorption_at_589_nm_per_μm": 0, "efficiency_of_an_ideal_solar_cell_0.5_μm_thick_by_direct_absorption_percent": 5.1}, "structure": {"cell": {"a": 5.566, "b": 5.547, "c": 5.979, "alpha": 91.21, "beta": 91.52, "gamma": 98.86}, "sites": [["Ag", "1a", 0, 0, 0], ["Ag", "1a", -0.0193, 1.0063, 0.497], ["As", "1a", 0.3631, 0.6145, 0.8093], ["P", "1a", 0.5843, 0.3532, 0.311], ["S", "1a", 0.2529, 0.4004, 0.1273], ["S", "1a", 0.3931, 0.2526, 0.6141], ["S", "1a", 0.6231, 0.9923, 0.2357], ["S", "1a", 0.975, 0.6401, 0.7444]], "relaxed_in": "r²SCAN+rVV10", "starting_structure": "a calculated one from the Alexandria database"}, "ground_state": {"method": "r²SCAN+rVV10", "program": "dft", "energy_above_hull_meV_per_atom": 108, "magnetic_order": "none"}, "notes_on_the_results": {"notes": ["Every transition is moved up by 0.70 eV, which makes the least direct gap 2.91 eV, as in HSE06. The band gap in HSE06 is 2.75 eV, and without phonons nothing is absorbed between the two.", "The transition across r²SCAN+rVV10's least direct gap, at a point near k = (0.02, −0.11, 0.31), is weak: its Kane energy 2|p|²/m is 0.49 eV, as a mean over polarisations. The first transition at that point whose mean Kane energy is 1 eV or more lies 0.84 eV higher.", "Some polarisation reaches 1 per μm at 2.91 eV, and at 3.00 eV all of them do, a spread of 0.08 eV. The first polarisation lies at 37° from a and the last nearly perpendicular to the ab plane, 86° apart.", "Up to 10 eV, the mean ε₂, smoothed by 0.1 eV, has a peak of 9.1 at 4.7 eV.", "Sunlight (AM1.5G) offers 3.5 mA/cm² above the band gap of 2.75 eV, of which a film 500 nm thick on a mirror, with no reflection at its front, absorbs 2.3 by direct transitions. With only the radiative loss of a perfect absorber with that gap, a film's efficiency would be 5.1%.", "The remaining notes are on the crystal's structure and ground state.", "The crystal's relaxation moved far from the starting structure."]}, "run_times": {"this_property": ["HSE06 single point with band energies (8 atoms, 48 k-points, bands at 10 k-points): 19 s on 16 vCPUs (AMD EPYC).", "r²SCAN+rVV10 single point with independent-particle optics (8 atoms, 90 k-points, 76 bands, k·p interpolation between the k-points): 45 s on 4 vCPUs (AMD EPYC).", "r²SCAN+rVV10 single point with independent-particle optics (8 atoms, 90 k-points, 1 k-point for the optics, 15 empty bands): 35 s on 4 vCPUs (AMD EPYC).", "Together these used 10 vCPU-minutes."]}}